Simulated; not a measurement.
{"formula": "RbClO3", "space_group": "R3m", "property": "effective masses", "method": {"name": "r²SCAN without spin–orbit coupling or phonons, as the bare bands' conductivity masses, averaged over each edge's carriers at 300 K", "program": "The DFT code and BoltzTraP2 26.3.1", "known_error": "We have no test on bands as narrow as its holes', whose masses depend strongly on the functional, and whose real carriers often hop as small polarons, while in our tests the electrons' masses of 12 semiconductors were 8% off HSE06's."}, "notes": ["A carrier's mass is the harmonic mean over directions.", "The distance to the next band is the least at one k-point, among the states within 0.1 eV of the edge.", "Coordinates of k are in the reciprocal axes of the conventional cell.", "The remaining notes are on the crystal's structure and ground state.", "The gap in r²SCAN is typically 20 to 30% too narrow, by our tests."], "caution": "The crystal's structure or ground state is in some doubt; see the notes after the results.", "values": {"electron_mass_mₑ": 1.4, "electron_masses_by_direction_mₑ": {"in the ab plane": 1.4, "along c": 1.2}, "electron_density_of_states_mass_mₑ": 2.2, "effective_density_of_conduction_states_at_300_K_per_cm3": 8.2e+19, "conduction_bottom_at": "zone-boundary point k = (0, 0, 1.5)", "distance_to_the_next_conduction_band_eV": 0.0, "hole_mass_mₑ": 3.9, "hole_masses_by_direction_mₑ": {"in the ab plane": 6.5, "along c": 2.2}, "hole_density_of_states_mass_mₑ": 4.1, "effective_density_of_valence_states_at_300_K_per_cm3": 2.1e+20, "valence_top_at": "zone-boundary point k = (0, 0, 1.5)", "distance_to_the_next_valence_band_eV": 0.27}, "structure": {"cell": {"a": 6.077, "c": 8.113}, "sites": [["Rb", "3a", 0, 0, 0], ["Cl", "3a", 0, 0, 0.4665], ["O", "9b", 0.1314, 0.8686, 0.3961]], "relaxed_in": "r²SCAN", "starting_structure": "a measured one from the Crystallography Open Database"}, "ground_state": {"method": "r²SCAN", "program": "dft", "energy_above_hull_meV_per_atom": 97, "magnetic_order": "none"}, "notes_on_the_results": {"notes": ["Two bands meet at the conduction bottom.", "The remaining notes are on the crystal's structure and ground state.", "Learned potentials relaxed some other structures of this formula and put them higher, and DFT didn't calculate them, so one may still be lower."]}, "run_times": {"this_property": ["r²SCAN single point with band energies, 5 runs (5 atoms, 108 k-points): from 8 s (bands at 88 k-points) to 11 s (bands at 320 k-points) on 4 vCPUs (AMD EPYC), summing to 46 s.", "BoltzTraP2, band interpolation and Boltzmann transport (5 atoms, 4 bands, 308 irreducible k-points): 8 s on 4 vCPUs (AMD EPYC).", "Together these used 3.6 vCPU-minutes."]}}